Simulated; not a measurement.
{"material": "amorphous As₁₉Te₅₉Se₂₂", "family": "selector and phase-change alloys", "design": {"base": "Te", "second": "Se", "second_percent": 22, "third": "As", "third_percent": 19, "fourth": null, "fourth_percent": 0}, "nominal_atomic_percent": {"As": 19.0, "Se": 22.0, "Te": 59.0}, "method": "One cell of this glass. A learned potential (a NEP) made a melt of about 100 atoms at 1400 K. The DFT code then cooled it on r²SCAN+rVV10's own forces, from 1200 to 300 K at 14 K/ps under 0.3 GPa, at Γ, with large-core PAW datasets, a cutoff of 300 eV, a smearing of 0.15 eV, steps of 10 fs and a loose convergence of the electrons. It then relaxed the atoms and the volume at 0 K, with its usual datasets. One cell's values scatter about the glass's. The load was chosen to bring six trial glasses near their measured densities when a learned potential cooled them. So fast a quench leaves more disorder than a real glass has, and the composition may really crystallise or unmix. The DFT code calculated the cells in r²SCAN+rVV10 at Γ, without spin. A cell counts as relaxed if no force is over 0.15 eV/Å. A learned potential proposes how the ions follow a strain or a field, and directions in which it slides are pinned. That can leave one cell's modulus a fifth too high. The moduli are Voigt's averages, an upper bound. Neighbours are counted within 0.4 Å of the sum of their covalent radii but not across four-membered rings, and their means are over the atoms. The mean bond length averages each kind of bond's median. The formation energy is from the elements' crystals, in the same build and at the same cutoff but on their own k-meshes, with no correction. The electrons' responses are plain r²SCAN's. ε∞ and the Born charges are by perturbation theory, on a shifted 2×2×2 mesh. The spectrum is the DFT code's, of independent electrons on a 2×2×2 mesh, with the empty bands raised by HSE06's shift. Tauc's line is fitted where α is 100,000 to 400,000 per cm. The index is at 1550 nm, from that spectrum alone. The index leaves out the defects' absorption, below the Tauc gap or under 0.25 eV in r²SCAN. From that cut up to the foot of the range of Tauc's fit, or to 0.2 eV above the cut if that is higher, ε₂ is capped by a curve of Tauc's form, (1 − cut/E)², which is scaled to meet the spectrum there, so that ε₂ falls to zero with no step. That shape is a choice. The cut, and the share of ε₂ that the cap keeps, are the whole glass's. A nearly gapless cell's index can be a fifth from the others'.", "check_against_measurements": "None of these values has been checked against measurements.", "atoms_in_the_cell": {"As": 20, "Se": 23, "Te": 61}, "density_g_per_cm3": 5.19, "youngs_modulus_gpa": null, "mean_coordination": 2.25, "mean_bond_length_angstrom": 2.632, "formation_energy_ev_per_atom": 0.076, "static_dielectric_constant": 21.932, "refractive_index": 3.769, "tauc_gap_ev": null, "bulk_modulus_gpa": null, "shear_modulus_gpa": null, "electronic_dielectric_constant": 13.503, "hse06_gap_between_levels_at_gamma_ev": 1.135, "failures": [], "structure_relaxed_by_dft": {"cubic_cell_side_angstrom": 15.256, "positions_angstrom": {"As": [[5.584, 7.388, 14.88], [7.634, 5.207, 6.771], [13.776, 7.189, 2.635], [12.749, 10.559, 10.883], [5.725, 11.834, 3.835], [5.583, 11.14, 9.871], [10.485, 5.944, 2.033], [3.032, 0.124, 3.1], [0.381, 0.645, 8.743], [8.639, 7.842, 8.823], [8.861, 2.653, 1.901], [11.298, 11.323, 14.554], [6.614, 6.35, 8.737], [15.256, 9.944, 10.408], [11.855, 7.061, 10.911], [8.547, 9.673, 3.965], [12.033, 0.86, 9.288], [2.152, 10.015, 1.636], [0.469, 1.155, 12.256], [0.899, 0.653, 0.52]], "Se": [[14.963, 14.658, 10.704], [8.246, 2.44, 4.208], [12.108, 9.121, 15.044], [11.76, 8.905, 9.341], [3.414, 12.031, 0.902], [7.673, 4.744, 10.213], [6.321, 13.311, 10.72], [9.545, 1.677, 11.652], [7.716, 8.018, 2.339], [13.572, 0.384, 7.504], [0.983, 14.599, 13.73], [5.905, 3.193, 10.454], [0.689, 11.027, 8.29], [8.344, 5.89, 3.159], [0.904, 2.829, 14.749], [1.372, 10.691, 12.104], [9.567, 13.695, 4.078], [11.731, 6.846, 3.894], [11.109, 3.581, 2.125], [15.123, 2.907, 9.496], [8.63, 4.687, 14.336], [9.617, 7.459, 11.743], [7.57, 11.299, 2.404]], "Te": [[3.828, 4.173, 7.282], [8.978, 7.384, 6.195], [12.68, 12.899, 2.096], [13.525, 12.262, 13.496], [11.176, 5.205, 9.164], [6.5, 9.962, 5.592], [3.964, 6.348, 2.097], [12.081, 10.355, 3.059], [2.291, 3.651, 10.009], [2.331, 12.792, 9.086], [3.938, 8.897, 3.208], [13.156, 5.152, 15.176], [0.599, 7.394, 9.996], [1.773, 5.816, 6.154], [5.442, 0.146, 1.959], [9.922, 10.956, 12.273], [0.842, 2.183, 5.381], [14.788, 0.22, 3.953], [5.751, 2.839, 3.627], [3.425, 3.553, 14.996], [8.147, 14.514, 14.716], [10.126, 1.993, 7.838], [12.398, 11.261, 5.676], [14.426, 9.464, 13.6], [10.739, 13.711, 9.414], [14.631, 4.731, 2.229], [14.875, 6.327, 13.309], [13.105, 12.324, 8.892], [9.884, 6.922, 14.253], [12.916, 0.791, 13.507], [8.036, 10.402, 9.202], [9.957, 0.265, 1.386], [9.786, 12.116, 6.08], [6.694, 11.085, 13.558], [3.881, 14.819, 5.537], [5.51, 5.308, 5.176], [1.724, 6.458, 0.308], [7.396, 14.776, 8.921], [5.72, 1.636, 8.348], [2.509, 2.765, 3.244], [7.328, 1.351, 13.086], [4.487, 11.882, 7.601], [11.707, 0.178, 4.395], [4.134, 12.13, 13.726], [6.3, 8.59, 12.483], [3.347, 7.859, 13.666], [3.131, 8.165, 6.817], [15.182, 8.021, 4.733], [3.242, 7.806, 9.57], [6.529, 14.198, 4.869], [9.981, 13.763, 12.224], [13.541, 5.447, 7.792], [15.245, 12.532, 1.129], [13.331, 8.133, 6.798], [13.566, 0.892, 1.049], [1.307, 11.68, 3.469], [3.054, 1.277, 11.199], [11.281, 2.97, 13.065], [11.336, 2.718, 5.477], [4.408, 0.943, 14.631], [6.079, 4.997, 13.88]]}}, "notes_on_the_results": {"why_null": "Values of tauc_gap_ev that aren't known to be sound are left out. Values of youngs_modulus_gpa, bulk_modulus_gpa and shear_modulus_gpa that aren't known to be sound are left out."}, "run_times": ["melt and quench on a learned NEP in LAMMPS, and an anneal on PET-MAD-S 1.6, of which only 4 hot melts are used here, 6 runs (96 to 104 atoms): 662 to 1,360 s each on 4 vCPUs (AMD EPYC, Intel Xeon).", "r²SCAN+rVV10 dynamics in the DFT code, for one of a quench's four stages, 16 runs (96 to 104 atoms): 182 to 322 s each on one H100.", "r²SCAN+rVV10 relaxation, 4 runs (96 to 104 atoms): 161 to 450 s each on 8 vCPUs (AMD EPYC).", "r²SCAN optical spectrum and HSE06 levels in the DFT code, 4 runs (96 to 104 atoms): 148 to 240 s each on 16 vCPUs (AMD EPYC, Intel Xeon).", "r²SCAN+rVV10 elastic constants in the DFT code, with the ions' moves proposed by the learned potential PET-MAD-S 1.6, 4 runs (96 to 104 atoms): 292 to 433 s each on 16 vCPUs (AMD EPYC, Intel Xeon).", "r²SCAN response to a field in the DFT code, 4 runs (96 to 104 atoms): 22 to 42 s each on one H100.", "r²SCAN+rVV10 force constants in the DFT code, along moves proposed by the learned potential PET-MAD-S 1.6, 4 runs (96 to 104 atoms): 167 to 233 s each on 16 vCPUs (AMD EPYC, Intel Xeon)."]}